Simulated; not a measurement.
{"formula": "Y2CoCuAl4", "space_group": "Amm2", "property": "orbital make-up of the electronic states", "method": {"name": "r²SCAN, with Löwdin's projections of the states", "program": "our DFT code", "known_error": "In our tests on 61 crystals, our DFT code and VASP agreed within 0.05 eV on a centre and 1 point on a share nine times in ten, but another choice of orbitals often changes a share by 10 to 60% of itself, and typically moves a centre by 0.1 eV, or by 0.3 for an early metal's d and 0.7 for a metal's p."}, "notes": ["Our DFT code projects the states on free atoms' orbitals, made orthogonal by Löwdin's method, and our own script averages over energy, so counts and shares are approximate.", "A shell's centre is the mean energy of the middle 80% of its filled states, over all its element's atoms, and its marks are the means around their 10% and 90% points. Its count includes its share of the bonds, so a formally empty shell has one too.", "Energies are from the Fermi level, and states are counted down to −12 eV, or −17 for Y 4d and Al 3p. A shell may have gaps between its marks, so its centre is a mean and needn't be a level. Weight in a distant band can pull a mark far out, and the centre too.", "Densities of states are of both spins, and are converged to about 5%, except beside narrow peaks and in dips. Those at the Fermi level are averaged over about 0.1 eV, so beside a steep edge they take in its tail.", "The rest of the states lies in shells that aren't named, such as most elements' outer s, or in no orbital, as between the atoms. Most metals' empty p shells aren't projected on, so their neighbours' counts and shares take in part of that weight.", "The d shell of Y is wide enough to take in part of the neighbours' states, so its weight in the filled states and at the Fermi level can be too high.", "The remaining notes are on the crystal's structure and ground state.", "r²SCAN puts the magnetic metals Cr, Fe and Co too low in energy beside many of their compounds, so one that has been made can seem unstable, most of all where that element is among its competing phases."], "values": {"filled_shells": {"Y 4d": {"electrons_per_atom": 2.2, "centre_eV": -2.11, "lower_mark_eV": -5.7, "upper_mark_eV": -0.3}, "Co 3d": {"electrons_per_atom": 8.0, "centre_eV": -1.45, "lower_mark_eV": -2.6, "upper_mark_eV": -0.6}, "Cu 3d": {"electrons_per_atom": 9.7, "centre_eV": -3.9, "lower_mark_eV": -4.6, "upper_mark_eV": -3.0}, "Al 3p": {"electrons_per_atom": 2.3, "centre_eV": -2.81, "lower_mark_eV": -6.4, "upper_mark_eV": -0.6}}, "states_at_the_fermi_level_per_eV_per_atom": 0.41, "mean_states_per_eV_per_atom_in_ranges_from_the_fermi_level": {"−1.5 to 0 eV": 0.82, "−0.3 to 0 eV": 0.53, "0 to 0.3 eV": 0.34, "0 to 1.5 eV": 0.47}, "shares_at_the_fermi_level_percent": {"Y 4d": 35, "Al 3p": 31, "Co 3d": 22, "Cu 3d": 2, "the rest": 10}, "states_at_the_fermi_level_per_eV_per_atom_of_its_element": {"Y 4d": 0.57, "Co 3d": 0.71, "Cu 3d": 0.061, "Al 3p": 0.26}}, "structure": {"cell": {"a": 6.873, "b": 4.043, "c": 10.32}, "sites": [["Y", "2a", 0, 0, 0], ["Y", "2b", 0.5, 0, 0.1213], ["Co", "2a", 0, 0, 0.2731], ["Cu", "2b", 0.5, 0, 0.8424], ["Al", "4c", 0.189, 0, 0.719], ["Al", "4c", 0.301, 0, 0.4]], "relaxed_in": "r²SCAN", "starting_structure": "a calculated one from the Open Quantum Materials Database"}, "ground_state": {"method": "r²SCAN", "program": "our DFT code", "energy_above_hull_meV_per_atom": 14, "magnetic_order": "none"}, "notes_on_the_results": {"notes": ["Within 1.5 eV of the Fermi level the density of states, per eV and atom and averaged over about 0.1 eV, is highest (1.13) at −1.20 eV. It stays above half of that from −2.33 to −0.18 eV, which reaches beyond those 1.5 eV. Within 1.5 eV of the Fermi level it is lowest (0.27) at +0.40 eV."]}, "run_times": {"this_property": ["Our DFT code, r²SCAN single point with density of states (8 atoms, 500 k-points, 3,240-point k-mesh for the density of states): 44 s on 16 vCPUs (AMD EPYC)."]}}